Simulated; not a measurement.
{"formula": "Eu2H3Br", "space_group": "P-3m1", "property": "Bader charges", "method": {"name": "r²SCAN, with Bader's analysis of the density", "program": "our DFT code", "known_error": "In our tests on over 100 crystals, our DFT code's and VASP's mean charges of an element differed by 0.01 e in the median, and by about 0.3 e at most, in perchlorates, where our DFT code's match a calculation with all the electrons."}, "notes": ["A Bader charge is not an oxidation state: in a salt it's usually smaller, and in an alloy it also counts how the atoms share the space.", "Our own script averages the atoms' charges, and gives any maximum of the density on a bond between two like atoms of a non-metal or metalloid to those atoms.", "The remaining notes are on the crystal's structure and ground state.", "r²SCAN can make the volume of a compound of divalent Eu 5% too small.", "r²SCAN puts europium's filled 4f states too high, so the real gap may be much wider than r²SCAN's.", "r²SCAN can choose the wrong magnetic order, or give one to a crystal that really has none."], "caution": "The crystal's structure or ground state is in some doubt; see the notes after the results.", "structure": {"cell": {"a": 4.06, "c": 7.079}, "sites": [["Eu", "2d", "1/3", "2/3", 0.1902], ["H", "1a", 0, 0, 0], ["H", "2d", "1/3", "2/3", 0.8522], ["Br", "1b", 0, 0, 0.5]], "relaxed_in": "r²SCAN", "starting_structure": "a calculated one from the Materials Project"}, "values": {"mean_charges_e": {"Eu": 1.43, "H": -0.69, "Br": -0.81}, "mean_basin_volumes_Å3": {"Eu": 19.6, "H": 9.5, "Br": 33.3}}, "ground_state": {"method": "r²SCAN", "program": "our DFT code", "energy_above_hull_meV_per_atom": 0, "magnetic_order": "ferromagnetic", "kind_of_order_is_decided_in_this_method": false}, "notes_on_the_results": {"notes": ["The remaining notes are on the crystal's structure and ground state.", "The magnetic order is undecided, since the lowest states are too close to rank with confidence.", "The gap depends on the order: in r²SCAN and on the same k-points, another state, with opposed spins and no net moment, has a gap that is 0.27 eV wider."]}, "run_times": {"this_property": ["Our DFT code, r²SCAN single point with Bader charges (6 atoms, 450 k-points, spin-polarised): 22 s on 4 vCPUs (AMD EPYC)."]}}